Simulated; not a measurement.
{"material": "amorphous SiO₂/largely crystalline HfO₂ with an oxide layer of 50% Mo and 50% Tm", "family": "dipole layers between amorphous silica and largely crystalline hafnia", "design": {"dopant": "Mo", "codopant": "Tm", "share": 50}, "added_cations_1e14_per_cm2": {"Mo": 3.63, "Tm": 3.63}, "method": "Learned potentials made this structure. NEP89 quenched the two films, and PET-MAD relaxed them, and then, with every mass set to 25 u, melted the middle of the stack at 5000 K, held it at 3200 K for 4.5 ps, cooled it to 1400 K in 9 ps and then to 100 K, and relaxed it. r²SCAN in our DFT code at 500 eV (PAW, Γ point, dipole correction) then relaxed it for up to 12 steps, towards 0.12 eV/Å. Atoms tagged 0 stayed where the potentials put them, and those tagged 2 moved as one body. The undoped stacks' and crystalline oxides' values were calculated beforehand in our DFT code, with the same PAW files. A threshold shift is the vacuum step of a blank, which is the same stack with a layer of HfO₂, less this stack's. The learned potential is poor for open 4f shells, so it melted Lu in place of Tm, and only the DFT relaxation tells the two apart. There Tm is trivalent, with its 4f electrons held in the core, so their levels are left out of the gap.", "check_against_measurements": "This method missed its check: for six elements, differences between mean shifts were 0.32 V off, where 0.25 was allowed and predicting no change gives 0.44. That supports a large change's direction, and not its size. The other quantities are unchecked. No measured shift was compared for Mo. No measured shift was compared for Tm.", "limits": "There is no silicon channel, gate metal or fixed charge, and the layer was put at the interface by hand. The potentials have no explicit long-range electrostatics. PET-MAD's energies favour large dipoles more than r²SCAN's do, so it probably exaggerates differences between layers. The slab's free faces can set its gap. The melt's height is fixed by an assumed volume for each oxide, which the added thickness mostly repeats.", "note": "This is one small glass. Its step scatters from glass to glass by 0.6 to 1.2 V, depending on the layer, so only the mean of many is a prediction. A state's shares are as our DFT code divides it among the atoms, and another division would give other shares.", "caution": "Some of these results are doubtful; see the notes after them.", "zero_of_the_shifts": "The blank only adds HfO₂ to HfO₂, which should shift nothing, yet its vacuum step lies 0.26 ± 0.05 V from that of the stack with no layer, for an unknown cause. So the zero of these shifts is unsure by about that much, and those from the blank were mostly more negative than the measured ones. This layer's mean shift is negative from the blank and positive from the stack with no layer, so the calculation doesn't show which way it moves a threshold.", "threshold_shift_of_all_cells_V": {"mean": -0.023, "standard_error": 0.073, "cells": 126, "mean_from_the_stack_with_no_layer": 0.239}, "r2SCAN": {"vacuum_step_hafnia_less_silica_eV": -2.461, "slab_gap_eV": 2.298, "highest_filled_state_shares": {"O": 0.95, "Si": 0.03, "Hf": 0.0, "Mo": 0.01, "Tm": 0.01}, "lowest_empty_state_shares": {"O": 0.37, "Si": 0.01, "Hf": 0.02, "Mo": 0.6, "Tm": 0.0}, "threshold_shift_V": 0.816, "largest_force_left_eV_per_angstrom": 0.115, "dopants": {"Mo": {"effective_coordination_number": 4.17, "oxygen_bond_angstrom": 1.802, "share_of_its_oxygens_on_Si": 0.12, "share_of_its_oxygens_on_Hf": 0.41}, "Tm": {"effective_coordination_number": 5.76, "oxygen_bond_angstrom": 2.219, "share_of_its_oxygens_on_Si": 0.1, "share_of_its_oxygens_on_Hf": 0.67}}, "Si_O_Si_bridges": 46, "oxygens_on_one_Si": 4, "O_O_bonds": 0}, "structure_from_the_learned_potentials": {"cell_angstrom": [10.5, 10.5, 30.0], "elements": "O O O O O O Si Si Si O O O Si O Si Si Si Si O O O O O Si O O O Si O O Si O O O Si O O O Si O O Si O O O O O Si Si O Si O O O O O Si O O Si O Si O Si Si Si O O Si O O O O Hf Hf O Hf Hf O O Hf O O O Hf O O O O O O O Hf O Hf O O O O O Hf Hf O O O Hf Hf Hf O Hf O Hf O O O Hf O Hf O O O O O Hf O O O O O Hf O O Hf O Hf O O O Hf O O Hf Hf O O O Mo O O O O O O O Mo Tm O Mo Tm O O O Tm Tm O O O O Mo O", "tags": "11001100000011010001100001110101101101101100000100001011100001010101011112222112122221212122212121222122211211112112121221211112221211111111221211111111111111111111111111", "positions_angstrom": [[0.653, 5.434, 12.057], [2.845, 5.894, 10.564], [2.245, 6.961, 5.934], [9.739, 0.756, 5.147], [7.914, 10.117, 9.063], [5.764, 10.182, 10.556], [4.377, 3.445, 6.715], [8.325, 4.834, 6.496], [2.793, 5.748, 6.862], [3.972, 4.904, 6.083], [1.731, 2.239, 8.786], [9.006, 8.667, 5.475], [3.103, 1.408, 11.623], [3.45, 10.344, 11.556], [6.05, 4.673, 8.724], [7.79, 0.703, 12.478], [5.438, 9.182, 6.552], [8.047, 7.608, 6.272], [8.058, 1.578, 6.918], [1.519, 1.575, 11.295], [3.972, 8.189, 10.108], [2.16, 9.079, 7.685], [0.265, 2.458, 6.724], [9.608, 6.411, 8.507], [4.755, 3.789, 8.276], [6.966, 3.904, 9.82], [5.201, 8.37, 12.371], [9.225, 10.354, 10.013], [3.973, 8.956, 5.876], [3.772, 4.562, 19.345], [6.451, 1.424, 6.796], [7.292, 1.957, 11.589], [3.264, 4.621, 12.672], [10.213, 9.863, 7.354], [9.945, 4.876, 11.116], [0.137, 3.679, 10.289], [1.187, 9.284, 5.277], [5.442, 5.98, 9.511], [4.23, 3.417, 12.191], [9.506, 5.06, 7.608], [9.47, 6.032, 10.066], [2.259, 5.812, 12.086], [5.422, 9.258, 8.195], [1.712, 4.614, 7.334], [3.032, 2.526, 6.602], [6.487, 8.022, 6.145], [5.645, 2.652, 6.084], [3.938, 6.65, 9.64], [9.346, 2.083, 6.058], [3.34, 6.514, 8.175], [2.411, 8.58, 6.149], [6.914, 4.845, 7.343], [2.597, 7.075, 12.98], [8.411, 7.38, 7.881], [0.042, 9.398, 9.757], [8.617, 10.178, 11.527], [0.687, 2.192, 10.044], [0.404, 7.352, 8.278], [8.251, 6.157, 5.559], [1.647, 2.975, 7.356], [6.047, 0.08, 5.992], [4.593, 9.224, 11.191], [5.942, 1.275, 8.329], [7.172, 3.565, 11.389], [10.173, 9.781, 5.734], [6.295, 10.342, 9.059], [8.738, 3.546, 5.574], [6.599, 0.064, 13.463], [0.667, 8.96, 8.298], [5.791, 3.94, 12.236], [9.831, 1.342, 9.79], [3.926, 2.598, 10.774], [2.117, 1.716, 20.802], [2.036, 4.447, 23.32], [9.033, 4.441, 23.326], [0.284, 0.306, 23.029], [0.289, 7.031, 24.422], [7.138, 8.103, 20.697], [3.776, 9.594, 19.186], [7.287, 5.556, 23.042], [7.351, 2.744, 20.725], [7.287, 0.307, 23.035], [5.538, 5.887, 24.853], [0.268, 3.028, 22.838], [3.785, 1.778, 24.421], [0.017, 6.456, 19.76], [2.034, 0.638, 24.839], [0.298, 1.826, 15.312], [5.533, 3.075, 24.806], [7.167, 4.002, 19.05], [2.044, 8.331, 24.785], [3.803, 8.28, 22.833], [0.28, 1.779, 24.421], [5.28, 3.394, 17.062], [3.794, 7.033, 24.421], [9.072, 4.095, 21.047], [9.04, 8.328, 24.799], [3.666, 5.817, 15.381], [2.04, 5.891, 24.845], [2.028, 3.077, 24.788], [5.539, 9.692, 23.317], [0.434, 8.167, 20.677], [9.036, 0.633, 24.846], [3.789, 0.307, 23.027], [5.544, 8.329, 24.796], [5.567, 0.262, 19.33], [2.049, 0.325, 19.293], [5.539, 4.442, 23.329], [8.377, 6.538, 17.083], [3.836, 2.928, 20.7], [1.965, 4.202, 21.219], [5.703, 5.4, 19.391], [5.531, 0.632, 24.844], [7.564, 6.415, 19.816], [2.301, 7.034, 20.616], [7.283, 1.779, 24.428], [7.444, 1.136, 15.619], [9.035, 9.692, 23.319], [5.542, 9.497, 21.184], [9.042, 5.885, 24.85], [3.793, 3.028, 22.84], [2.041, 9.502, 21.212], [3.791, 5.555, 23.036], [3.907, 2.032, 16.946], [0.237, 1.464, 19.157], [5.539, 1.676, 20.874], [5.604, 4.219, 21.169], [9.027, 3.076, 24.804], [7.281, 3.026, 22.843], [2.037, 9.697, 23.313], [9.037, 9.01, 21.045], [0.286, 5.553, 23.036], [3.79, 8.356, 20.767], [7.019, 9.017, 16.246], [0.209, 2.752, 20.761], [9.0, 1.52, 20.953], [1.935, 6.162, 17.632], [7.273, 1.449, 19.017], [1.858, 5.412, 19.541], [3.928, 1.721, 18.993], [0.283, 8.278, 22.836], [7.292, 7.033, 24.428], [0.346, 2.416, 17.33], [7.293, 8.277, 22.838], [2.053, 1.032, 17.403], [8.883, 1.288, 13.528], [6.874, 7.254, 16.521], [8.558, 4.334, 11.846], [6.355, 6.579, 15.0], [9.37, 0.868, 17.171], [4.77, 9.148, 15.03], [0.545, 3.915, 18.994], [9.829, 9.622, 15.003], [3.622, 2.113, 13.032], [5.828, 0.049, 15.218], [7.243, 2.626, 17.239], [2.231, 3.452, 16.609], [9.394, 0.723, 15.242], [9.062, 5.178, 18.805], [5.388, 0.512, 17.222], [9.175, 3.581, 17.219], [0.868, 5.474, 15.083], [9.026, 0.064, 19.258], [4.438, 7.304, 13.91], [4.63, 1.323, 15.081], [7.117, 9.352, 19.156], [0.492, 9.417, 19.149], [5.246, 6.994, 20.559], [2.192, 5.245, 16.096], [5.641, 6.701, 17.735]]}, "structure_after_r2SCAN": {"cell_angstrom": [10.5, 10.5, 30.0], "elements": "O O O O O O Si Si Si O O O Si O Si Si Si Si O O O O O Si O O O Si O O Si O O O Si O O O Si O O Si O O O O O Si Si O Si O O O O O Si O O Si O Si O Si Si Si O O Si O O O O Hf Hf O Hf Hf O O Hf O O O Hf O O O O O O O Hf O Hf O O O O O Hf Hf O O O Hf Hf Hf O Hf O Hf O O O Hf O Hf O O O O O Hf O O O O O Hf O O Hf O Hf O O O Hf O O Hf Hf O O O Mo O O O O O O O Mo Tm O Mo Tm O O O Tm Tm O O O O Mo O", "tags": "11001100000011010001100001110101101101101100000100001011100001010101011112222112122221212122212121222122211211112112121221211112221211111111221211111111111111111111111111", "positions_angstrom": [[0.723, 5.516, 12.09], [2.924, 5.884, 10.61], [2.245, 6.961, 5.934], [9.739, 0.756, 5.147], [7.926, 10.134, 9.104], [5.748, 10.252, 10.545], [4.377, 3.445, 6.715], [8.325, 4.834, 6.496], [2.793, 5.748, 6.862], [3.972, 4.904, 6.083], [1.731, 2.239, 8.786], [9.006, 8.667, 5.475], [3.13, 1.377, 11.64], [3.419, 10.304, 11.538], [6.05, 4.673, 8.724], [8.071, 0.774, 12.587], [5.438, 9.182, 6.552], [8.047, 7.608, 6.272], [8.058, 1.578, 6.918], [1.547, 1.588, 11.319], [4.039, 8.169, 10.14], [2.16, 9.079, 7.685], [0.265, 2.458, 6.724], [9.608, 6.411, 8.507], [4.755, 3.789, 8.276], [6.962, 3.897, 9.85], [5.308, 8.502, 12.396], [9.26, 10.384, 10.016], [3.973, 8.956, 5.876], [4.311, 4.72, 19.531], [6.451, 1.424, 6.796], [7.487, 2.028, 11.759], [3.238, 4.498, 12.684], [10.213, 9.863, 7.354], [10.013, 4.932, 11.151], [0.196, 3.707, 10.357], [1.187, 9.284, 5.277], [5.469, 5.988, 9.498], [4.275, 3.355, 12.216], [9.506, 5.06, 7.608], [9.514, 6.048, 10.072], [2.363, 5.793, 12.142], [5.422, 9.258, 8.195], [1.712, 4.614, 7.334], [3.032, 2.526, 6.602], [6.487, 8.022, 6.145], [5.645, 2.652, 6.084], [3.965, 6.644, 9.637], [9.346, 2.083, 6.058], [3.34, 6.514, 8.175], [2.411, 8.58, 6.149], [6.914, 4.845, 7.343], [2.826, 7.013, 13.058], [8.411, 7.38, 7.881], [0.067, 9.419, 9.756], [8.731, 10.22, 11.56], [0.719, 2.216, 10.069], [0.404, 7.352, 8.278], [8.251, 6.157, 5.559], [1.647, 2.975, 7.356], [6.047, 0.08, 5.992], [4.626, 9.256, 11.182], [5.942, 1.275, 8.329], [7.232, 3.603, 11.424], [10.173, 9.781, 5.734], [6.302, 10.349, 9.056], [8.738, 3.546, 5.574], [6.946, 0.112, 13.626], [0.667, 8.96, 8.298], [5.822, 3.918, 12.256], [9.856, 1.377, 9.799], [3.957, 2.558, 10.795], [2.643, 1.903, 20.969], [2.577, 4.618, 23.483], [9.574, 4.612, 23.489], [0.825, 0.477, 23.191], [0.831, 7.202, 24.584], [7.671, 8.277, 20.843], [4.301, 9.759, 19.36], [7.828, 5.727, 23.204], [7.881, 2.934, 20.88], [7.828, 0.478, 23.198], [6.08, 6.058, 25.015], [0.81, 3.199, 23.0], [4.327, 1.949, 24.584], [0.558, 6.65, 19.856], [2.575, 0.809, 25.001], [0.706, 1.963, 15.429], [6.074, 3.246, 24.968], [7.69, 4.168, 19.187], [2.586, 8.502, 24.947], [4.344, 8.451, 22.995], [0.822, 1.95, 24.583], [5.791, 3.495, 17.209], [4.335, 7.204, 24.583], [9.602, 4.29, 21.206], [9.581, 8.499, 24.961], [4.114, 5.783, 15.36], [2.581, 6.062, 25.007], [2.569, 3.248, 24.95], [6.081, 9.864, 23.479], [0.972, 8.334, 20.825], [9.577, 0.804, 25.009], [4.33, 0.478, 23.189], [6.085, 8.5, 24.959], [6.084, 0.432, 19.509], [2.578, 0.501, 19.457], [6.08, 4.613, 23.492], [8.766, 6.584, 17.098], [4.368, 3.097, 20.857], [2.486, 4.39, 21.38], [6.234, 5.569, 19.538], [6.072, 0.804, 25.006], [8.094, 6.607, 19.926], [2.832, 7.209, 20.762], [7.824, 1.95, 24.591], [7.898, 1.214, 15.74], [9.576, 9.863, 23.482], [6.073, 9.675, 21.349], [9.584, 6.056, 25.013], [4.335, 3.199, 23.002], [2.573, 9.679, 21.378], [4.332, 5.726, 23.199], [4.422, 2.147, 17.087], [0.764, 1.636, 19.314], [6.065, 1.857, 21.054], [6.16, 4.404, 21.334], [9.568, 3.247, 24.966], [7.823, 3.197, 23.006], [2.579, 9.868, 23.475], [9.572, 9.182, 21.195], [0.827, 5.724, 23.198], [4.32, 8.525, 20.933], [7.42, 9.115, 16.385], [0.741, 2.944, 20.907], [9.533, 1.714, 21.111], [2.612, 6.283, 17.779], [7.785, 1.612, 19.202], [2.39, 5.582, 19.69], [4.443, 1.876, 19.165], [0.825, 8.449, 22.998], [7.833, 7.204, 24.59], [0.829, 2.523, 17.447], [7.834, 8.448, 23.0], [2.565, 1.153, 17.563], [9.267, 1.264, 13.585], [7.263, 7.343, 16.579], [8.6, 4.419, 11.867], [6.695, 6.762, 15.038], [9.826, 1.028, 17.317], [5.129, 9.261, 15.186], [1.07, 4.099, 19.141], [10.28, 9.74, 15.206], [3.724, 2.018, 13.058], [6.23, 0.129, 15.378], [7.774, 2.719, 17.376], [2.718, 3.539, 16.748], [9.811, 0.843, 15.331], [9.58, 5.355, 18.904], [5.887, 0.634, 17.381], [9.695, 3.719, 17.38], [1.295, 5.625, 15.362], [9.554, 0.239, 19.416], [4.665, 7.445, 13.982], [5.082, 1.46, 15.211], [7.63, 9.519, 19.316], [1.031, 9.582, 19.311], [5.781, 7.183, 20.68], [2.695, 5.324, 16.248], [6.071, 6.784, 17.829]]}, "notes_on_the_results": {"known_limit": "Where our DFT code holds a lanthanide's 4f shell in the core, it uses pslibrary's PAW files with an added f projector. That projector was set by agreement with VASP, so a repeat in VASP isn't wholly independent. "}, "run_times": ["melt and quench of 2 cells with the learned potential PET-MAD, 64 runs (170 atoms): 2,460 to 6,256 s each on 4 vCPUs (AMD EPYC, Intel Xeon).", "r²SCAN relaxation in our DFT code, 127 runs (170 atoms): 142 to 1,276 s each on 16 vCPUs (AMD EPYC, Intel Xeon).", "HSE06 single point in our DFT code, 4 runs (170 atoms): 620 to 1,234 s each on 16 vCPUs (AMD EPYC, Intel Xeon)."]}